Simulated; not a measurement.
{"formula": "Li2Ga", "space_group": "Cmcm", "property": "orbital make-up of the electronic states", "method": {"name": "r²SCAN, with Löwdin's projections of the states", "program": "our DFT code", "known_error": "In our tests on 61 crystals, our DFT code and VASP agreed within 0.05 eV on a centre and 1 point on a share nine times in ten, but another choice of orbitals often changes a share by 10 to 60% of itself, and typically moves a centre by 0.1 eV, or by 0.3 for an early metal's d and 0.7 for a metal's p."}, "notes": ["Our DFT code projects the states on free atoms' orbitals, made orthogonal by Löwdin's method, and our own script averages over energy, so counts and shares are approximate.", "A shell's centre is the mean energy of the middle 80% of its filled states, over all its element's atoms, and its marks are the means around their 10% and 90% points. Its count includes its share of the bonds, so a formally empty shell has one too.", "Energies are from the Fermi level, and states are counted down to −17 eV. A shell may have gaps between its marks, so its centre is a mean and needn't be a level. Weight in a distant band can pull a mark far out, and the centre too.", "Densities of states are of both spins, and are converged to about 5%, except beside narrow peaks and in dips. Those at the Fermi level are averaged over about 0.1 eV, so beside a steep edge they take in its tail.", "The rest of the states lies in shells that aren't named, such as most elements' outer s, or in no orbital, as between the atoms. Most metals' empty p shells aren't projected on, so their neighbours' counts and shares take in part of that weight."], "structure": {"cell": {"a": 4.505, "b": 9.421, "c": 4.315}, "sites": [["Li", "4c", 0, 0.0872, 0.25], ["Li", "4c", 0, 0.7396, 0.25], ["Ga", "4c", 0, 0.4242, 0.25]], "relaxed_in": "r²SCAN", "starting_structure": "a measured one from the Crystallography Open Database"}, "values": {"filled_shells": {"Ga 4s": {"electrons_per_atom": 1.2, "centre_eV": -6.15, "lower_mark_eV": -8.2, "upper_mark_eV": -2.7}, "Ga 4p": {"electrons_per_atom": 2.9, "centre_eV": -1.93, "lower_mark_eV": -5.4, "upper_mark_eV": -0.4}}, "states_at_the_fermi_level_per_eV_per_atom": 0.21, "mean_states_per_eV_per_atom_in_ranges_from_the_fermi_level": {"−1.5 to 0 eV": 0.35, "−0.3 to 0 eV": 0.24, "0 to 0.3 eV": 0.19, "0 to 1.5 eV": 0.15}, "shares_at_the_fermi_level_percent": {"Ga 4p": 77, "Ga 4s": 5, "the rest": 18}, "states_at_the_fermi_level_per_eV_per_atom_of_its_element": {"Ga 4s": 0.028, "Ga 4p": 0.49}}, "ground_state": {"method": "r²SCAN", "program": "our DFT code", "energy_above_hull_meV_per_atom": 0, "magnetic_order": "none"}, "notes_on_the_results": {"notes": ["Within 1.5 eV of the Fermi level the density of states, per eV and atom and averaged over about 0.1 eV, is highest (0.41) at −1.15 eV. It stays above half of that from −2.98 to +0.03 eV, which reaches beyond those 1.5 eV. Within 1.5 eV of the Fermi level it is lowest (0.12) at the upper end of that range."]}, "run_times": {"this_property": ["Our DFT code, r²SCAN single point with density of states (6 atoms, 648 k-points, 3,840-point k-mesh for the density of states): 8 s on 16 vCPUs (AMD EPYC)."]}}